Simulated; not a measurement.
{"formula": "RaFe2Se3", "space_group": "Pm", "property": "lattice thermal conductivity", "of": {"temperature_K": 300}, "method": {"name": "harmonic phonons by finite displacements in r²SCAN+rVV10", "program": "Our DFT code for the forces and phonopy 4.13 for the interpolation, with our own scripts for the force constants and sums", "known_error": "In our tests of r²SCAN, 11 of 136 crystals with a measured structure had an imaginary mode, and in 7 crystals whose lowest mode was at 20i to 73i cm⁻¹, VASP's lay within 9 cm⁻¹ of it."}, "notes": ["Wavevectors q are in the reciprocal axes of the conventional cell.", "The vibrations are calculated without spin–orbit coupling, which can shift them with such heavy atoms.", "The remaining notes are on the crystal's structure and ground state.", "The crystal's structure is within 0.1 Å of space group Amm2.", "Nearly all the compounds of Ra from which the hull is built are copies of like elements' compounds, so a missing competing phase is likelier than usual.", "r²SCAN's large moments can open a gap in a chalcogenide or pnictide of Fe, Co or Ni that is really a metal, as FeSe is, though a real gap may also be over twice as wide.", "r²SCAN+rVV10 can choose the wrong magnetic order, or give one to a crystal that really has none."], "caution": "Some of these results are doubtful; see the notes after them.", "values": {"conductivity_W_per_m_K": null}, "structure": {"cell": {"a": 7.597, "b": 5.484, "c": 7.608, "beta": 105.38}, "sites": [["Ra", "1a", 0, 0, 0], ["Ra", "1b", 0.366, 0.5, 0.633], ["Fe", "2c", 0.5401, 0.2351, 0.1758], ["Fe", "2c", 0.8215, 0.2349, 0.459], ["Se", "1a", 0.0925, 0, 0.4866], ["Se", "1a", 0.5158, 0, 0.9057], ["Se", "1a", 0.5408, 0, 0.4548], ["Se", "1b", 0.2794, 0.5, 0.144], ["Se", "1b", 0.8032, 0.5, 0.1967], ["Se", "1b", 0.8522, 0.5, 0.719]], "relaxed_in": "r²SCAN+rVV10", "starting_structure": "a calculated one, made by putting other elements into a structure from the Materials Project or the Crystallography Open Database, with its cell estimated from like compounds, by learned potentials and a fit to DFT's volumes"}, "ground_state": {"method": "r²SCAN+rVV10", "program": "our DFT code", "energy_above_hull_meV_per_atom": 0, "magnetic_order": "antiferromagnetic"}, "notes_on_the_results": {"notes": ["No conductivity was calculated, since the Boltzmann equation needs every phonon to be real.", "There are imaginary modes at 1 of the 8 wavevectors that were calculated. The lowest calculated mode is 9i cm⁻¹ at q = (1/2, 0, 1/2). It has 65% of its kinetic energy on Se and 33% on Ra. Se moves furthest. So the crystal would probably distort at 0 K, unless zero-point motion prevents it. Heat can make such a structure stable, which harmonic phonons can't show.", "The remaining notes are on the crystal's structure and ground state.", "The crystal's relaxation began in space group Cmcm with 12 atoms in the primitive cell, and didn't keep that symmetry."]}, "run_times": {"this_property": ["Our DFT code, r²SCAN+rVV10 single point, 63 runs (24 atoms, 96 k-points, spin-polarised): 5.7 to 31 min each on 16 vCPUs, summing to 16 h.", "Our DFT code, r²SCAN+rVV10 single point, 120 runs (48 atoms, 48 k-points, spin-polarised): 5.6 to 27 min each on 32 vCPUs, summing to 33 h.", "Our DFT code, PBEsol+U single point (24 atoms, 18 k-points, spin-polarised): 3.1 min on 4 vCPUs (Intel Xeon).", "Our DFT code, PBEsol+U single point (24 atoms, 64 k-points, spin-polarised): 1.7 min on 16 vCPUs (Intel Xeon).", "Our DFT code, PBEsol+U relaxation (24 atoms, 32 k-points, spin-polarised, 14 steps): 12 min on 16 vCPUs (Intel Xeon).", "Our DFT code, PBEsol+U single point with band energies, 2 runs (24 atoms, 64 k-points, spin-polarised): 2.8 min (bands at 38 k-points) and 9.6 min (bands at 88 k-points) on 16 vCPUs.", "Our DFT code, PBEsol+U DFPT permittivity and Born charges with their ground state (24 atoms, 36 k-points, 288-point k-mesh for the field's response in a reduced basis, spin-polarised): 34 min on 32 vCPUs (Intel Xeon).", "phonopy, phonon spectrum and thermal properties from given force constants (12 atoms): 9 s on 4 vCPUs (Intel Xeon).", "phonopy, phonon density of states from given force constants (12 atoms): 5 s on 4 vCPUs (Intel Xeon).", "Together these used 1324 vCPU-hours."]}}